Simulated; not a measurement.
{"material": "amorphous Cu₆₂Y₃₈", "nominal_atomic_percent": {"Cu": 62.0, "Y": 38.0}, "how_its_cells_were_made": "The learned potential PET-MAD-S 1.6 cooled 6 melts of about 100 atoms (starting temperature 1600 to 1800 K) at 12 to 14 K/ps, with its pressure corrected to DFT's, to 45% of their starting temperature, and then to 300 K in a few ps. VASP, in r²SCAN at one k-point, without spin, then relaxed each glass's atoms and volume at 0 K. So fast a quench leaves more disorder than a real glass has, and the composition may really crystallise or unmix.", "cell": "Number 3 of 6. One cell's values scatter about the glass's.", "atoms_in_the_cell": {"Cu": 62, "Y": 38}, "structure": {"method": "A learned potential's quench, relaxed in r²SCAN by VASP.", "cubic_cell_side_angstrom": 12.397, "positions_angstrom": {"Cu": [[7.53, 3.44, 4.4], [6.06, 4.48, 0.1], [0.95, 11.64, 2.1], [4.88, 2.9, 1.58], [3.26, 11.68, 5.55], [9.67, 7.4, 10.01], [10.31, 6.28, 12.14], [11.79, 8.15, 0.4], [4.51, 6.28, 11.63], [9.61, 7.68, 1.64], [2.67, 3.58, 6.95], [1.52, 9.41, 0.54], [9.7, 11.77, 4.15], [5.09, 11.18, 3.21], [3.71, 5.19, 5.45], [11.4, 11.7, 8.63], [10.8, 12.21, 10.92], [3.37, 1.72, 5.68], [2.15, 6.6, 4.16], [5.82, 7.8, 7.27], [7.3, 11.49, 4.09], [11.4, 7.56, 8.25], [0.88, 1.75, 1.58], [2.53, 11.17, 9.2], [10.5, 7.31, 4.75], [7.54, 2.29, 8.67], [0.09, 3.22, 6.46], [6.39, 10.74, 10.31], [9.2, 1.88, 11.16], [1.51, 7.53, 2.03], [9.71, 9.51, 8.77], [4.87, 9.73, 8.58], [4.01, 7.61, 5.39], [8.58, 10.74, 6.25], [5.41, 0.62, 5.01], [8.57, 11.01, 1.98], [10.63, 0.06, 6.47], [10.73, 5.04, 7.91], [1.3, 4.16, 1.38], [8.11, 12.19, 12.13], [9.47, 2.01, 3.46], [6.64, 5.58, 8.09], [8.69, 6.08, 3.36], [6.49, 4.5, 2.55], [5.62, 4.65, 10.14], [1.26, 7.06, 9.06], [0.17, 1.27, 9.91], [4.85, 3.26, 4.04], [11.6, 5.85, 10.08], [3.9, 8.19, 1.04], [11.83, 10.65, 0.18], [11.49, 3.17, 2.45], [3.39, 10.91, 1.08], [5.41, 8.46, 3.18], [0.49, 8.28, 4.59], [4.52, 0.65, 0.61], [4.05, 3.12, 9.09], [0.96, 10.91, 4.89], [8.32, 4.09, 7.13], [7.3, 9.77, 8.09], [2.75, 1.22, 9.72], [4.3, 11.89, 10.94]], "Y": [[10.43, 0.53, 1.19], [11.74, 6.02, 2.51], [4.92, 0.19, 8.22], [10.47, 2.31, 8.35], [6.32, 1.88, 11.17], [1.77, 3.69, 4.13], [3.18, 3.17, 11.87], [1.27, 0.57, 7.3], [1.11, 3.91, 9.09], [5.59, 3.23, 6.75], [8.11, 1.15, 5.89], [6.88, 6.99, 1.06], [9.25, 9.56, 11.82], [3.84, 6.1, 8.37], [6.34, 6.07, 4.98], [8.28, 8.9, 3.89], [2.29, 9.23, 7.09], [1.5, 6.37, 11.84], [0.57, 6.11, 6.41], [3.2, 0.81, 3.0], [1.57, 12.22, 11.82], [8.55, 12.05, 9.14], [6.67, 7.8, 10.03], [11.42, 9.72, 2.76], [10.17, 4.25, 5.1], [3.9, 5.64, 2.21], [12.11, 0.95, 4.23], [2.8, 9.52, 3.43], [12.36, 9.43, 10.07], [5.63, 10.1, 5.8], [8.91, 4.01, 1.31], [6.86, 1.23, 2.42], [6.05, 10.41, 0.7], [8.79, 7.24, 7.2], [8.59, 4.7, 10.18], [11.21, 9.75, 6.36], [3.46, 9.03, 10.82], [11.72, 3.36, 11.83]]}}, "density": {"method": "The volume that VASP's r²SCAN gave after the learned potential's quench.", "known_error": "Against 31 measured amorphous metals it was 3% high on average, and its root-mean-square error in a change was 9%.", "g_per_cm3": 6.38}, "resistivity": {"method": "Calculated by the Kubo–Greenwood formula, in r²SCAN without spin, by our plane-wave PAW DFT code, at 500 eV on a shifted 3×3×3 mesh. The formula's delta function is broadened to a half-width of 0.1 eV at 1/e of its height. The conductivity is averaged over the axes. The structure is VASP's relaxed one, with no thermal motion, so the temperature enters only by the Fermi function. Spin–orbit coupling, localisation beyond the cell, and a real sample's impurities, voids and surfaces are left out.", "known_error": "It narrowly missed our bar on 93 measured amorphous metals with under 40% of Mn, Fe and Co. It was about 10% low on average, and the root-mean-square error of the logarithm was 26% (32% among films), against 53% for one constant. By a split made afterwards, the 71 that are based on transition metals give 21% against 28%, with 83% of clearly different pairs in the right order, where our bar is 85%. All ten that measure over 300 µΩ cm came out at 0.4 to 0.7 of that. Only one of the 93 held nitrogen, and none was a boride or phosphide of an early transition metal.", "at_300_k_microohm_cm": 137.0, "at_other_broadenings_microohm_cm": {"0.05 eV": 140.0, "0.2 eV": 137.0, "0.4 eV": 143.0}, "notes_on_the_results": {"cautions": ["Among the checked alloys that were calculated at 100 to 200 µΩ cm, one constant did as well as this method (22%), so a small difference from another such alloy may not be real."]}}, "density_of_states": {"method": "Our sums over the same levels, in r²SCAN without spin, by our plane-wave PAW DFT code, each broadened by exp(−x²/s²) with s = 0.15 eV, and counting both spins.", "known_error": "It wasn't checked against measurements. A measured Sommerfeld coefficient is larger than the bare one, by the electrons' coupling to vibrations and spins.", "at_the_fermi_level_per_ev_and_atom": 0.69}, "run_times": ["r²SCAN ground state and Kubo–Greenwood sums in our DFT code (100 atoms): 375 s on 16 vCPUs (AMD EPYC)."]}